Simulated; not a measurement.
{"formula": "Ni4Rh", "space_group": "I4/mmm", "property": "electric field gradients and quadrupole couplings", "method": {"name": "r²SCAN", "program": "our DFT code", "known_error": "In our tests on 74 crystals, none a known magnet or with a U, 83 quadrupole couplings lay typically 10% from the measured ones, but small ones can be far off, and in four salts with nearly degenerate d orbitals Fe's Mössbauer splittings were mostly 1.6 to 3 times too large."}, "notes": ["The gradients are for atoms at rest. Vzz is the tensor's principal value of largest size. A coupling is the size of eQVzz/h, for the isotope's tabulated quadrupole moment Q (Stone, IAEA, INDC(NDS)-0833, 2021). A site's number counts its element's sites in the structure's order.", "The gradients are those of the magnetic state, whose order, uneven filling of the orbitals or slight distortion can give a site a gradient or an asymmetry that the structure's symmetry forbids. Where it makes a site's atoms differ, the largest is given. An NQR line leaves out the hyperfine field of that order, which would split it.", "The remaining notes are on the crystal's structure and ground state.", "r²SCAN can give a metal moments that are too large, or that the real one lacks, and can choose the wrong order."], "caution": "Some of these results are doubtful; see the notes after them.", "values": {"sites": {"Ni1": {"Vzz_1e21_V_per_m2": -0.76, "asymmetry": 0.0, "Vzz_axis": "along c", "isotope": "61Ni", "quadrupole_coupling_size_MHz": 2.97, "highest_NQR_line_MHz": 1.49}, "Ni2": {"Vzz_1e21_V_per_m2": -1.47, "asymmetry": 0.0, "Vzz_axis": "along c", "isotope": "61Ni", "quadrupole_coupling_size_MHz": 5.74, "highest_NQR_line_MHz": 2.87}, "Rh": {"Vzz_1e21_V_per_m2": null}}}, "structure": {"cell": {"a": 2.545, "c": 17.491}, "sites": [["Ni", "4e", 0, 0, 0.2025], ["Ni", "4e", 0, 0, 0.394], ["Rh", "2a", 0, 0, 0]], "relaxed_in": "r²SCAN", "starting_structure": "a calculated one from the Alexandria database"}, "ground_state": {"method": "r²SCAN", "program": "our DFT code", "energy_above_hull_meV_per_atom": 30, "magnetic_order": "ferromagnetic"}, "notes_on_the_results": {"notes": ["In 10²¹ V/m², Vzz comes out as −0.25 (asymmetry 0.00) at Rh. That isn't given as a value, since it changes much with the k-points.", "By Löwdin's projections, Ni1's d orbitals hold 8.79 electrons, and dxy + dx²−y² − (dxz + dyz)/2 − dz² is −0.03, with z along the axis of Vzz; Ni2's d orbitals hold 8.76 electrons, and dxy + dx²−y² − (dxz + dyz)/2 − dz² is −0.03, with z along the axis of Vzz. These counts move charge from anions to cations, so they compare only between sites with like neighbours, and to about 0.03 electron. A positive imbalance makes Vzz more positive, but uneven p orbitals, which aren't counted, often outweigh it.", "The gradient at Ni1 and Ni2 is less sure than the known error says. In our repeats of gradients over 0.3 × 10²¹ V/m² that passed our other checks, our DFT code's and VASP's sizes differed by over a quarter at 17 of 48 sites of Ni and 12 of 44 of Ir, against 4% of all others.", "The remaining notes are on the crystal's structure and ground state.", "The crystal lies 30 meV per atom above another structure of this formula, one from Alexandria in space group I4/m.", "The ground state leaves out spin–orbit coupling, which is strong on Rh, and can change or remove the moments, and with them the order and any gap."]}, "run_times": {"this_property": ["Our DFT code, r²SCAN single point with electric field gradients (5 atoms, 6,912 k-points, spin-polarised): 1.8 min on 16 vCPUs (Intel Xeon).", "Our DFT code, r²SCAN single point with electric field gradients (5 atoms, 3,125 k-points, spin-polarised): 1.9 min on 4 vCPUs (Intel Xeon).", "Our DFT code, r²SCAN single point (5 atoms, 1,600 k-points, spin-polarised): 91 s on 4 vCPUs (Intel Xeon).", "Together these used 42 vCPU-minutes."]}}